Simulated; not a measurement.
{"formula": "Hg5Te4S", "space_group": "R3m", "property": "lattice thermal conductivity", "of": {"temperature_K": 600}, "method": {"name": "the phonons' Boltzmann equation by relaxation times, with three-phonon and isotope scattering but none by electrons, and wave-like tunnelling between branches, on forces from r²SCAN+rVV10", "program": "The DFT code and phono3py 4.13, with our own scripts for the force constants", "known_error": "In our tests near 300 K, some in PBEsol, crystals that were too anharmonic for this method or had imaginary modes came out at 0.3 to 4 times the measured value."}, "notes": ["Te and S are ordered here on sites with like surroundings, over which a real sample may mix them at random. The conductivity is the ordered model's. Scattering by disorder is left out, so the disordered alloy's may be several times lower, above all where it mixes unlike masses.", "An element's sites are numbered in the order in which the structure lists them.", "The supercells' electrons are smeared by 0.2 eV, which weakens any anomaly that comes from the Fermi surface.", "Wavevectors q are in the reciprocal axes of the conventional cell.", "The values leave out spin–orbit coupling."], "caution": "Some of these results are doubtful; see the notes after them.", "values": {"conductivity_W_per_m_K": null}, "structure": {"cell": {"a": 4.53, "c": 55.433}, "sites": [["Hg", "3a", 0, 0, 0], ["Hg", "3a", 0, 0, 0.1949], ["Hg", "3a", 0, 0, 0.3904], ["Hg", "3a", 0, 0, 0.5973], ["Hg", "3a", 0, 0, 0.7925], ["Te", "3a", 0, 0, 0.1443], ["Te", "3a", 0, 0, 0.5467], ["Te", "3a", 0, 0, 0.742], ["Te", "3a", 0, 0, 0.9489], ["S", "3a", 0, 0, 0.3444]], "relaxed_in": "r²SCAN+rVV10", "starting_structure": "a calculated one from the Alexandria database"}, "ground_state": {"method": "r²SCAN+rVV10", "program": "dft", "energy_above_hull_meV_per_atom": 34, "magnetic_order": "none"}, "notes_on_the_results": {"notes": ["The conductivity isn't settled, since the fitted force constants give imaginary phonons, among them one of 6i cm⁻¹ at q = (0, 1/2, 1) (in the Brillouin zone of R3m), moving the atoms mostly perpendicular to c, with 79% of its kinetic energy on Hg (30% on Hg4 and 14% on Hg1) and 20% on Te (10% on Te4), which may be the fit's error or a real instability.", "With the imaginary modes simply left out, phono3py gives 0.27 W/(m K) at 600 K, as a mean over directions, with principal values from 0.25 to 0.28. That is by relaxation times and tunnelling, and without four-phonon scattering. It may be far off, and counts as no value. In our test in DFT, five real crystals with modes of up to 110i cm⁻¹ came out at 0.3 to 1.9 times their measured conductivities.", "In r²SCAN+rVV10 the crystal has no gap, or one of under 0.1 eV. Heat that electrons carry, which is most of a good metal's, is left out, and so is their scattering of phonons. In our test, InAs, InSb and black phosphorus, whose calculated gaps are under 0.1 eV, came within 13% of their measured conductivities. Cu, TiC and θ-TaN came within 15% of the lattice's part in published calculations that have that scattering, but W was 4 times as high. Al was about 2 to 3.5 times as high as published even without it. TiN, HfN, TaC and NbC, which were checked for their high values, were 4 to 9 times as high as published lattice parts.", "Its harmonic spectrum, by frozen waves, leaves it unsettled whether any mode is imaginary. The lowest came out at 5i cm⁻¹ at q = (0, 1/2, 1).", "The remaining notes are on the crystal's structure and ground state.", "The ground state's bands, in r²SCAN+rVV10, touch or overlap only slightly, and that functional can close a real gap."]}, "run_times": {"this_property": ["Drawing of randomly displaced supercells: 1 s on 4 vCPUs (AMD EPYC).", "r²SCAN+rVV10 single point, 146 runs: from 21 s (30 atoms, 24 k-points) to 91 s (50 atoms, 24 k-points) on 16 vCPUs (AMD EPYC), summing to 2.0 h.", "phono3py, harmonic phonons, after a fit of force constants to given forces (10 atoms, 867 q-points): 25 s on 16 vCPUs (AMD EPYC).", "phono3py, phonon Boltzmann transport by relaxation times with three-phonon scattering, after a fit of force constants to given forces (10 atoms, 867 q-points): 75 s on 16 vCPUs (AMD EPYC).", "Together these used 32 vCPU-hours."]}}